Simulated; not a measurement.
{"reaction": "WO2HBr → WO2 + HBr", "what": "Reductive elimination of H–Br from bromohydridodioxotungsten, in the gas", "about": "Each species is calculated as one uncharged molecule in vacuum, in its lowest form found, whatever its form in a real solid, liquid or vapour. Molecules are chosen to fill series, and some have never been made.", "series": ["Reductive elimination of H–X from WO2HX, in the gas"], "method": {"program": "The DFT code, in Gaussian basis sets, with all electrons and scalar relativity (X2C).", "structures": "Shapes, conformers and spins were searched with the learned potential OrbMol-v2. The lowest few of each spin were then relaxed in PBE0-D3(BJ), which also gave the harmonic vibrations. That used x2c-TZVPPall on C and H, and the energies' basis on other atoms.", "energies": "Single points on those structures, each with a search for lower electronic states, in x2c-TZVPPall (quadruple zeta from K on) with added diffuse functions, and with no counterpoise correction. Open shells are unrestricted, and so is a singlet where that lowers it. Each species has the spin that is lowest in ωB97M-V, which is the main method. ωB97M(2) is a double hybrid. Its second-order term can fail badly for a partly filled d shell, above all in the first row.", "CCSD(T)": "On restricted Hartree–Fock orbitals, in x2c-TZVPPall, plus MP2's change on going to x2c-QZVPPall with added diffuse functions. Hf to Hg instead have cc-pwCVTZ-PP and cc-pwCVQZ-PP, with core potentials. The valence is correlated, with any shells just under it, and the rest is frozen. It isn't extrapolated to a complete basis.", "thermal_terms": "An ideal gas at 1 bar, of rigid rotors with PBE0-D3(BJ)'s unscaled harmonic vibrations. The entropy of modes under about 100 cm⁻¹ is damped by Grimme's formula. Only one conformer counts, so entropies and free energies of floppy molecules are rough. All the methods share these terms, and the spin–orbit shift.", "charges_and_bond_orders": "Intrinsic charges and spin populations come from the DFT code's own form of intrinsic atomic orbitals, and bond orders are Wiberg–Mayer indices in similar orbitals.", "spin_orbit_coupling": "Its shift is that of self-consistent two-component PBE0, in a triple-zeta basis with spin–orbit core potentials on heavy atoms. A light degenerate radical has its first-order lowering instead, and a free F, Cl or Br atom has its hydride's shift plus that lowering (an atom's from the DFT code's built-in PBE atom)."}, "check_against_measurements": "This reaction counts as unchecked, as the check had too few cases like it. On 16 measured enthalpies of reductive elimination (of H2, CH4, SiH4 or a halogen, mostly from groups 13 and 14), ωB97M-V is off by a mean of 11 kJ/mol (3.7%), and passes the marks that were set beforehand.", "check_of_the_search": "Of 139 random reactions that were searched again, with 2.5 times the effort and other random starts, 0 of 263 species and 2 of 32 saddles came out over 4 kJ/mol lower. The largest fall in a barrier was 41 kJ/mol (13%). The reaction enthalpies moved by a mean of 0.1 kJ/mol (0.04%). That leaves out 1 whose repeat hadn't ended.", "doubts": ["Some of these results are doubtful; see the notes after them."], "products_less_reactants": {"enthalpy_at_298_K_kJ_per_mol": {"ωB97M-V": 369.4, "PBE0-D3(BJ)": 377.4, "r²SCAN-D4": 385.0, "ωB97M(2)": 379.3, "CCSD(T)": 358.0}, "agreement": "The 5 values agree on its sign. They span 27 kJ/mol, or 7% of ωB97M-V's.", "its_parts_kJ_per_mol": {"ωB97M-V electronic energy": 375.6, "spin–orbit shift": -1.8, "PBE0-D3(BJ) zero-point energy": -8.0, "heating to 298 K": 3.6}, "PBE0-D3(BJ)_entropy_at_298_K_J_per_mol_K": 139, "ωB97M-V_Gibbs_energy_at_1_bar_kJ_per_mol": {"298 K": 328, "500 K": 300, "700 K": 272}, "D3(BJ)_dispersion's_part_of_PBE0's_value_kJ_per_mol": 6.7}, "barrier": {"path": "One step, in the reactant's spin, in which a hydrogen moves from the centre to the ligand, which leaves. No other mechanism was searched, and one may be faster.", "search": "It's the lowest found in 16 tries with the learned potential OrbMol-v2, refined in PBE0-D3(BJ). It was followed downhill to both sides in PBE0-D3(BJ) too.", "check_against_measurements": "This reaction counts as unchecked, as the check had too few cases like it. A check on 9 measured activation energies (of β-hydride elimination from alkyls of B, Al and Ga, and of the decay of SiH4, Si2H6 and GeH4) missed its marks, as only 5 gave a saddle in PBE0. With ωB97M-V added for such saddles, 9 of the same cases give one, and ωB97M-V is off by a mean of 10 kJ/mol (6.3%), and most on Si2H6, whose saddle lies under its products. Its changes between like molecules are 83% off, and too few are clear for a verdict.", "notes": ["In enthalpy the saddle lies below the separate products, so parting those takes more than this barrier."], "from_the_separate_reactants_to_the_saddle_without_tunnelling": {"enthalpy_at_298_K_kJ_per_mol": {"ωB97M-V": 318.5, "PBE0-D3(BJ)": 318.6, "r²SCAN-D4": 322.1, "ωB97M(2)": 331.0, "CCSD(T)": 319.3}, "agreement": "The 5 values agree on its sign. They span 13 kJ/mol, or 4% of ωB97M-V's.", "its_parts_kJ_per_mol": {"ωB97M-V electronic energy": 330.3, "spin–orbit shift": -6.8, "PBE0-D3(BJ) zero-point energy": -7.3, "heating to 298 K": 2.2}, "PBE0-D3(BJ)_entropy_at_298_K_J_per_mol_K": 19, "ωB97M-V_Gibbs_energy_at_1_bar_kJ_per_mol": {"298 K": 313, "500 K": 310, "700 K": 309}, "D3(BJ)_dispersion's_part_of_PBE0's_value_kJ_per_mol": 0.7}, "saddle_in_PBE0-D3(BJ)": {"imaginary_wavenumber_cm⁻¹": 465, "breaking": [{"bond": "W–H", "length_Å": 2.804, "order": 0.08}, {"bond": "W–Br", "length_Å": 2.707, "order": 0.37}], "forming": [{"bond": "Br–H", "length_Å": 1.449, "order": 0.87}], "moving_hydrogen's_intrinsic_charge_e": 0.19, "centre's_intrinsic_charge_e": 1.02, "atoms_Å": "W 0.000 0.000 0.000; O 1.309 -1.030 -0.318; O 0.530 1.520 0.533; H -2.343 -1.080 1.097; Br -2.600 -0.700 -0.277"}}, "rates": {"method": "Transition-state theory for this one path, with no tunnelling or recrossing. It's capped where the step or its reverse would outrun the collisions of hard spheres 5 Å across. It's the forward rate alone, in the high-pressure limit, so a small molecule at a reactor's pressure can be far slower, and a surface far faster. The rates aren't checked against measurements, and an error of 10 kJ/mol changes one 8-fold at 300 °C. The methods share their entropies, whose error can be tenfold too, and isn't in the spread.", "200 °C": {"log10_of_the_rate_per_s": {"ωB97M-V": -23.8, "PBE0-D3(BJ)": -24.7, "r²SCAN-D4": -25.5, "ωB97M(2)": -24.9, "CCSD(T)": -22.5}, "spread_across_methods_in_powers_of_ten": 3.0, "in_ωB97M-V": {"set_by": "the products' parting", "ΔH_kJ_per_mol": 369, "log10_of_the_prefactor_of_exp(−ΔH/RT)_per_s": 16.9}}, "300 °C": {"log10_of_the_rate_per_s": {"ωB97M-V": -16.7, "PBE0-D3(BJ)": -17.5, "r²SCAN-D4": -18.2, "ωB97M(2)": -17.6, "CCSD(T)": -15.7}, "spread_across_methods_in_powers_of_ten": 2.5, "in_ωB97M-V": {"set_by": "the products' parting", "ΔH_kJ_per_mol": 368, "log10_of_the_prefactor_of_exp(−ΔH/RT)_per_s": 16.8}}, "400 °C": {"log10_of_the_rate_per_s": {"ωB97M-V": -11.8, "PBE0-D3(BJ)": -12.4, "r²SCAN-D4": -13.0, "ωB97M(2)": -12.6, "CCSD(T)": -10.9}, "spread_across_methods_in_powers_of_ten": 2.1, "in_ωB97M-V": {"set_by": "the products' parting", "ΔH_kJ_per_mol": 367, "log10_of_the_prefactor_of_exp(−ΔH/RT)_per_s": 16.7}}}, "species": [{"species": "WO2HBr", "name": "bromohydridodioxotungsten", "formula": "HBrO2W", "spin": "singlet", "starts_relaxed": {"by the learned potential": 16, "by DFT, until clearly higher": 3}, "in_PBE0-D3(BJ)": {"bonds_to_the_centre": [{"ligand": "O", "count": 2, "distances_Å": {"W–O": 1.686}, "bond_order": 1.88, "relaxed_force_constant_N_per_m": 936, "ligand's_intrinsic_charge_e": -0.53}, {"ligand": "H", "count": 1, "distances_Å": {"W–H": 1.709}, "bond_order": 0.8, "relaxed_force_constant_N_per_m": 243, "ligand's_intrinsic_charge_e": -0.21}, {"ligand": "Br", "count": 1, "distances_Å": {"W–Br": 2.396}, "bond_order": 0.92, "relaxed_force_constant_N_per_m": 253, "ligand's_intrinsic_charge_e": -0.3}], "angles_degrees": {"Br–W–H": [113], "Br–W–O": [114], "H–W–O": [103], "O–W–O": [108]}, "centre's_charge_e": {"intrinsic": 1.57, "Bader": 2.53}, "dipole_moment_D": 2.37, "highest_filled_level_eV": -9.49, "orbital_gap_eV": 6.04, "zero_point_energy_kJ_per_mol": 38.5, "entropy_at_298_K_J_per_mol_K": 333, "strongest_harmonic_infrared_bands_[cm⁻¹,km/mol]": [[161, 13], [265, 18], [1029, 170], [1078, 92], [2048, 62]], "atoms_Å": "W 0.000 0.000 0.000; O 1.283 -0.941 -0.557; O 0.568 1.564 0.273; H -0.250 -0.595 1.582; Br -1.974 -0.116 -1.353"}}, {"species": "WO2", "name": "tungsten dioxide", "formula": "O2W", "spin": "singlet", "⟨S²⟩_in_ωB97M-V": 0.443, "spins_tried": ["singlet", "triplet"], "electronic_energies_of_other_low_spins_over_this_one_kJ_per_mol": {"triplet": {"ωB97M-V": 20.7, "PBE0-D3(BJ)": 12.4, "r²SCAN-D4": 12.0, "ωB97M(2)": 24.9}}, "starts_relaxed": {"by the learned potential": 18, "by DFT, until clearly higher": 6}, "in_PBE0-D3(BJ)": {"bonds_to_the_centre": [{"ligand": "O", "count": 2, "distances_Å": {"W–O": 1.678}, "bond_order": 2.07, "relaxed_force_constant_N_per_m": 946, "ligand's_intrinsic_charge_e": -0.52}], "angles_degrees": {"O–W–O": [107]}, "centre's_charge_e": {"intrinsic": 1.04, "Bader": 1.71}, "centre's_intrinsic_spin_population": 0.0, "dipole_moment_D": 3.6, "highest_filled_level_eV": -6.95, "orbital_gap_eV": 3.68, "zero_point_energy_kJ_per_mol": 14.7, "entropy_at_298_K_J_per_mol_K": 273, "strongest_harmonic_infrared_bands_[cm⁻¹,km/mol]": [[346, 1], [1029, 169], [1082, 70]], "atoms_Å": "W 0.000 0.000 0.000; O 1.501 0.748 0.060; O -1.001 0.999 -0.902"}}, {"species": "HBr", "name": "hydrogen bromide", "formula": "HBr", "smiles": "Br", "spin": "singlet"}], "notes_on_the_results": {"doubts": ["In ωB97M-V, WO2 is a mixture of spins (⟨S²⟩ is 0.44, against 0.00 for a pure singlet), and its energy isn't corrected for that.", "In ωB97M-V, the saddle is a mixture of spins (⟨S²⟩ is 0.62, against 0.00 for a pure singlet), and its energy isn't corrected for that."]}, "run_times": ["search over shapes, conformers and spins, with the learned potential OrbMol-v2, 3 runs (2 to 5 atoms): 10 to 17 s each on 4 vCPUs (AMD EPYC).", "PBE0-D3(BJ) relaxations and vibrations, in the DFT code, 3 runs (2 to 5 atoms): 6 to 537 s each on 4 vCPUs (AMD EPYC).", "single points in four functionals, with PBE0's charges and bond orders, in the DFT code, 5 runs (2 to 5 atoms): 10 to 85 s each on 4 vCPUs (AMD EPYC).", "PBE0 single points without and with spin–orbit coupling, in the DFT code, 4 runs (2 to 5 atoms): 3 to 43 s each on 4 vCPUs (AMD EPYC).", "CCSD(T) in a triple-zeta basis, and MP2 in a quadruple-zeta one, in the DFT code, 2 runs (5 atoms): 22 to 32 s each on 16 vCPUs (AMD EPYC).", "CCSD(T) in a triple-zeta basis, and MP2 in a quadruple-zeta one, in the DFT code (3 atoms): 7 s on 8 vCPUs (AMD EPYC).", "CCSD(T) in a triple-zeta basis, and MP2 in a quadruple-zeta one, in the DFT code (2 atoms): 3 s on 4 vCPUs (AMD EPYC).", "search for the saddle point, with the learned potential OrbMol-v2 (5 atoms): 42 s on 4 vCPUs (AMD EPYC).", "PBE0-D3(BJ) saddle search and vibrations, in the DFT code (5 atoms): 769 s on 4 vCPUs (AMD EPYC)."]}